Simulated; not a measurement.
{"material": "amorphous SiO₂/largely crystalline HfO₂ with an oxide layer of 50% Ac and 50% Zr", "family": "dipole layers between amorphous silica and largely crystalline hafnia", "design": {"dopant": "Zr", "codopant": "Ac", "share": 50}, "added_cations_1e14_per_cm2": {"Ac": 3.63, "Zr": 3.63}, "method": "Learned potentials made this structure. NEP89 quenched the two films, and PET-MAD relaxed them, and then, with every mass set to 25 u, melted the middle of the stack at 5000 K, held it at 3200 K for 4.5 ps, cooled it to 1400 K in 9 ps and then to 100 K, and relaxed it. r²SCAN at 500 eV (PAW, Γ point, dipole correction) then relaxed it for up to 12 steps, towards 0.12 eV/Å. Atoms tagged 0 stayed where the potentials put them, and those tagged 2 moved as one body. The undoped stacks' and crystalline oxides' values were calculated beforehand in the DFT code, with the same PAW files. A threshold shift is the vacuum step of a blank, which is the same stack with a layer of HfO₂, less this stack's.", "check_against_measurements": "This method missed its check: for six elements, differences between mean shifts were 0.32 V off, where 0.25 was allowed and predicting no change gives 0.44. That supports a large change's direction, and not its size. The other quantities are unchecked. No measured shift was compared for Ac. No measured shift was compared for Zr.", "limits": "There is no silicon channel, gate metal or fixed charge, and the layer was put at the interface by hand. The potentials have no explicit long-range electrostatics. PET-MAD's energies favour large dipoles more than r²SCAN's do, so it probably exaggerates differences between layers. The slab's free faces can set its gap. The melt's height is fixed by an assumed volume for each oxide, which the added thickness mostly repeats.", "note": "This is one small glass. Its step scatters from glass to glass by 0.6 to 1.2 V, depending on the layer, so only the mean of many is a prediction. A state's shares are as the DFT code divides it among the atoms, and another division would give other shares.", "zero_of_the_shifts": "The blank only adds HfO₂ to HfO₂, which should shift nothing, yet its vacuum step lies 0.26 ± 0.05 V from that of the stack with no layer, for an unknown cause. So the zero of these shifts is unsure by about that much, and those from the blank were mostly more negative than the measured ones.", "threshold_shift_of_all_cells_V": {"mean": -0.488, "standard_error": 0.071, "cells": 126, "mean_from_the_stack_with_no_layer": -0.225}, "r2SCAN": {"vacuum_step_hafnia_less_silica_eV": -1.879, "slab_gap_eV": 4.328, "highest_filled_state_shares": {"O": 0.94, "Si": 0.01, "Hf": 0.02, "Ac": 0.02, "Zr": 0.01}, "lowest_empty_state_shares": {"O": 0.48, "Si": 0.0, "Hf": 0.52, "Ac": 0.0, "Zr": 0.0}, "threshold_shift_V": 0.102, "largest_force_left_eV_per_angstrom": 0.076, "dopants": {"Ac": {"effective_coordination_number": 6.82, "oxygen_bond_angstrom": 2.588, "share_of_its_oxygens_on_Si": 0.42, "share_of_its_oxygens_on_Hf": 0.54}, "Zr": {"effective_coordination_number": 4.63, "oxygen_bond_angstrom": 2.031, "share_of_its_oxygens_on_Si": 0.68, "share_of_its_oxygens_on_Hf": 0.21}}, "Si_O_Si_bridges": 40, "oxygens_on_one_Si": 16, "O_O_bonds": 0}, "structure_from_the_learned_potentials": {"cell_angstrom": [10.5, 10.5, 30.0], "elements": "O O Si O Si Si Si O O O O Si O O O O O O O Si O Si O Si O Si Si O O Si O Si O O O O O Si O O Si O Si Si O O Si O O O O Si Si O O O Si O Si O O O O O O O O Si O Si Si O O O O O Hf O O Hf Hf Hf O O Hf O O O O O Hf O O Hf Hf Hf Hf O O O O O Hf O Hf O O O Hf O O O O O O O Hf Hf Hf Hf Hf O Hf Hf O O O O O O Hf O O Hf O O O Hf O O Hf O O O O Ac O Ac O Zr Zr O O O O O O O Zr Ac O Ac O Zr O O", "tags": "1010111001001001011010101001001001000011101110100000010011100111011000101121211111112112222112121211112112212112222211111121211111112111122111111111111111111111111111", "positions_angstrom": [[3.47, 1.343, 10.045], [4.858, 1.587, 7.654], [4.944, 6.866, 9.565], [4.294, 5.002, 6.733], [10.078, 1.316, 10.826], [2.686, 1.06, 11.416], [7.249, 6.11, 14.926], [9.667, 4.363, 6.137], [8.791, 8.791, 8.28], [1.886, 8.052, 11.741], [9.619, 6.216, 7.8], [8.195, 3.984, 6.758], [4.301, 5.797, 10.637], [8.882, 0.385, 5.186], [7.023, 5.058, 6.402], [9.951, 2.846, 10.326], [2.601, 3.229, 5.921], [3.294, 10.221, 12.089], [7.393, 2.496, 10.559], [2.325, 1.642, 6.022], [8.46, 6.857, 14.153], [7.65, 1.052, 6.032], [1.538, 9.566, 13.992], [9.894, 7.629, 8.537], [6.8, 8.955, 12.789], [5.708, 5.776, 6.99], [1.197, 8.036, 6.261], [4.895, 2.177, 14.585], [0.794, 8.129, 7.858], [0.125, 5.529, 6.707], [5.358, 8.192, 10.438], [8.999, 10.402, 8.286], [2.305, 1.253, 7.625], [6.244, 6.069, 12.31], [0.942, 1.291, 5.279], [7.701, 0.554, 7.584], [5.988, 5.991, 8.577], [3.509, 1.893, 8.532], [6.825, 10.427, 10.67], [7.616, 6.12, 16.5], [4.773, 5.437, 12.156], [0.524, 9.231, 5.408], [6.658, 8.872, 11.164], [2.551, 8.985, 12.876], [1.662, 2.695, 18.002], [8.339, 3.732, 8.355], [3.953, 2.968, 13.531], [3.242, 3.494, 8.541], [4.696, 9.592, 7.098], [5.389, 7.23, 6.328], [7.774, 2.646, 5.979], [4.857, 0.524, 6.396], [4.173, 8.086, 7.005], [8.431, 4.93, 10.812], [3.883, 7.493, 8.499], [3.593, 0.827, 5.413], [8.499, 3.572, 9.968], [7.236, 4.573, 14.391], [0.443, 7.35, 11.571], [1.544, 5.079, 7.367], [6.196, 0.616, 5.498], [3.8, 8.3, 13.633], [1.084, 0.934, 11.232], [10.385, 7.269, 10.057], [0.556, 6.672, 5.64], [9.47, 0.325, 9.735], [3.56, 5.758, 13.239], [10.387, 0.167, 5.766], [2.803, 8.039, 6.145], [2.924, 4.26, 7.136], [7.396, 1.188, 11.528], [10.269, 0.291, 7.376], [2.52, 2.712, 22.101], [8.399, 1.008, 22.045], [6.042, 4.502, 22.99], [1.134, 1.198, 15.922], [1.767, 6.248, 23.967], [4.968, 6.223, 21.513], [7.042, 2.625, 16.612], [1.573, 6.387, 20.189], [7.171, 9.801, 18.025], [6.062, 2.65, 18.32], [6.67, 4.579, 18.805], [8.394, 7.969, 22.058], [9.452, 1.0, 23.745], [4.991, 2.788, 21.46], [2.485, 4.519, 20.315], [6.04, 1.002, 22.998], [8.238, 2.749, 24.092], [3.097, 8.0, 23.929], [6.93, 6.254, 22.372], [4.66, 6.307, 17.193], [5.852, 6.917, 14.808], [1.767, 9.746, 23.971], [4.077, 7.999, 22.122], [6.931, 2.751, 22.373], [1.655, 2.636, 19.983], [8.236, 6.244, 24.088], [7.49, 6.396, 20.267], [0.482, 8.338, 20.285], [1.947, 6.623, 18.249], [10.096, 6.003, 20.038], [9.454, 4.5, 23.732], [7.505, 2.628, 20.216], [6.565, 6.48, 18.146], [3.093, 0.998, 23.918], [0.016, 2.742, 23.029], [3.048, 1.067, 20.198], [6.93, 9.752, 22.376], [8.402, 4.5, 21.965], [2.507, 6.352, 22.102], [8.236, 9.746, 24.098], [0.015, 6.247, 23.032], [0.014, 9.746, 23.04], [6.04, 8.002, 22.999], [0.727, 4.495, 24.805], [3.953, 4.486, 22.052], [4.034, 1.023, 22.067], [1.77, 9.825, 16.077], [8.607, 4.485, 19.799], [2.942, 2.298, 16.425], [0.467, 5.852, 12.267], [9.452, 8.0, 23.741], [9.013, 7.871, 20.132], [3.095, 4.502, 23.917], [3.156, 7.979, 20.168], [2.259, 9.504, 18.139], [2.573, 9.725, 22.094], [3.432, 8.419, 16.151], [2.864, 3.588, 14.641], [3.638, 7.867, 18.116], [5.036, 9.752, 21.517], [0.727, 1.0, 24.814], [9.023, 1.149, 20.091], [0.484, 0.705, 20.22], [8.677, 1.612, 14.743], [3.575, 0.492, 16.084], [1.766, 2.747, 23.965], [0.726, 7.994, 24.812], [7.939, 9.725, 20.279], [1.913, 9.821, 20.094], [5.964, 0.703, 18.61], [8.758, 0.677, 18.175], [10.098, 2.999, 20.023], [4.316, 3.016, 17.615], [9.143, 9.582, 14.212], [9.0, 0.99, 12.03], [10.294, 6.452, 16.77], [1.816, 6.424, 15.149], [7.023, 2.633, 14.594], [3.906, 6.761, 15.105], [10.498, 8.855, 16.123], [9.795, 8.121, 12.394], [5.64, 8.315, 18.498], [8.299, 7.894, 18.252], [6.601, 1.354, 12.918], [7.111, 9.731, 16.026], [7.795, 7.836, 10.659], [1.386, 5.026, 13.891], [9.771, 2.509, 16.715], [2.93, 2.203, 12.535], [5.301, 10.035, 14.49], [0.067, 4.415, 15.148], [8.184, 6.496, 12.011], [9.327, 4.553, 17.951], [4.904, 3.834, 12.546]]}, "structure_after_r2SCAN": {"cell_angstrom": [10.5, 10.5, 30.0], "elements": "O O Si O Si Si Si O O O O Si O O O O O O O Si O Si O Si O Si Si O O Si O Si O O O O O Si O O Si O Si Si O O Si O O O O Si Si O O O Si O Si O O O O O O O O Si O Si Si O O O O O Hf O O Hf Hf Hf O O Hf O O O O O Hf O O Hf Hf Hf Hf O O O O O Hf O Hf O O O Hf O O O O O O O Hf Hf Hf Hf Hf O Hf Hf O O O O O O Hf O O Hf O O O Hf O O Hf O O O O Ac O Ac O Zr Zr O O O O O O O Zr Ac O Ac O Zr O O", "tags": "1010111001001001011010101001001001000011101110100000010011100111011000101121211111112112222112121211112112212112222211111121211111112111122111111111111111111111111111", "positions_angstrom": [[3.457, 1.342, 10.038], [4.858, 1.587, 7.654], [4.94, 6.865, 9.56], [4.294, 5.002, 6.733], [10.034, 1.34, 10.812], [2.639, 1.147, 11.403], [7.105, 6.196, 14.857], [9.667, 4.363, 6.137], [8.791, 8.791, 8.28], [1.802, 8.188, 11.646], [9.619, 6.216, 7.8], [8.195, 3.984, 6.758], [4.284, 5.796, 10.613], [8.882, 0.385, 5.186], [7.023, 5.058, 6.402], [9.916, 2.865, 10.306], [2.601, 3.229, 5.921], [3.246, 10.344, 12.144], [7.341, 2.532, 10.516], [2.325, 1.642, 6.022], [8.355, 6.936, 14.138], [7.65, 1.052, 6.032], [1.414, 9.633, 13.92], [9.894, 7.629, 8.537], [6.752, 9.021, 12.732], [5.708, 5.776, 6.99], [1.197, 8.036, 6.261], [4.772, 2.191, 14.525], [0.794, 8.129, 7.858], [0.125, 5.529, 6.707], [5.324, 8.208, 10.417], [8.999, 10.402, 8.286], [2.305, 1.253, 7.625], [6.211, 6.143, 12.284], [0.942, 1.291, 5.279], [7.701, 0.554, 7.584], [5.988, 5.991, 8.577], [3.509, 1.893, 8.532], [6.802, 10.451, 10.591], [7.429, 6.233, 16.442], [4.752, 5.482, 12.143], [0.524, 9.231, 5.408], [6.626, 8.903, 11.115], [2.453, 9.071, 12.827], [1.51, 2.743, 17.945], [8.339, 3.732, 8.355], [3.879, 3.049, 13.491], [3.242, 3.494, 8.541], [4.696, 9.592, 7.098], [5.389, 7.23, 6.328], [7.774, 2.646, 5.979], [4.857, 0.524, 6.396], [4.173, 8.086, 7.005], [8.405, 4.948, 10.816], [3.883, 7.493, 8.499], [3.593, 0.827, 5.413], [8.469, 3.598, 9.966], [7.144, 4.657, 14.346], [0.386, 7.427, 11.555], [1.544, 5.079, 7.367], [6.196, 0.616, 5.498], [3.672, 8.329, 13.561], [1.042, 0.982, 11.226], [10.342, 7.275, 10.049], [0.556, 6.672, 5.64], [9.48, 0.314, 9.732], [3.51, 5.785, 13.188], [10.387, 0.167, 5.766], [2.803, 8.039, 6.145], [2.924, 4.26, 7.136], [7.322, 1.218, 11.471], [10.269, 0.291, 7.376], [2.286, 2.83, 22.012], [8.164, 1.134, 21.96], [5.81, 4.625, 22.889], [1.005, 1.297, 15.814], [1.535, 6.371, 23.865], [4.736, 6.344, 21.417], [6.884, 2.73, 16.518], [1.357, 6.51, 20.08], [6.975, 9.911, 17.947], [5.884, 2.771, 18.197], [6.477, 4.696, 18.719], [8.165, 8.082, 21.97], [9.22, 1.122, 23.643], [4.755, 2.914, 21.372], [2.265, 4.632, 20.231], [5.808, 1.124, 22.896], [8.006, 2.872, 23.99], [2.865, 8.123, 23.827], [6.698, 6.377, 22.27], [4.478, 6.408, 17.132], [5.706, 6.986, 14.734], [1.535, 9.868, 23.869], [3.846, 8.124, 22.028], [6.699, 2.874, 22.271], [1.436, 2.734, 19.9], [8.004, 6.367, 23.986], [7.272, 6.517, 20.186], [0.27, 8.455, 20.204], [1.759, 6.731, 18.167], [9.881, 6.122, 19.965], [9.222, 4.623, 23.63], [7.286, 2.738, 20.131], [6.362, 6.593, 18.06], [2.861, 1.12, 23.816], [-0.216, 2.865, 22.927], [2.836, 1.176, 20.11], [6.699, 9.874, 22.274], [8.178, 4.614, 21.873], [2.275, 6.47, 22.009], [8.004, 9.868, 23.996], [-0.217, 6.37, 22.93], [-0.218, 9.868, 22.938], [5.808, 8.124, 22.897], [0.495, 4.618, 24.703], [3.706, 4.612, 21.944], [3.807, 1.147, 21.97], [1.622, 9.92, 15.988], [8.41, 4.602, 19.688], [2.794, 2.356, 16.345], [0.404, 5.934, 12.239], [9.22, 8.123, 23.639], [8.804, 7.98, 20.045], [2.863, 4.624, 23.815], [2.946, 8.098, 20.084], [2.062, 9.611, 18.059], [2.346, 9.843, 22.003], [3.257, 8.501, 16.07], [2.781, 3.655, 14.596], [3.444, 7.983, 18.023], [4.808, 9.876, 21.423], [0.495, 1.123, 24.712], [8.815, 1.261, 20.013], [0.272, 0.816, 20.188], [8.554, 1.738, 14.653], [3.443, 0.561, 16.061], [1.534, 2.87, 23.863], [0.494, 8.117, 24.71], [7.698, 9.837, 20.228], [1.698, 9.935, 19.996], [5.768, 0.828, 18.499], [8.575, 0.758, 18.124], [9.88, 3.097, 19.892], [4.148, 3.163, 17.509], [8.995, 9.715, 14.138], [8.926, 1.035, 11.99], [10.09, 6.571, 16.61], [1.697, 6.46, 15.055], [6.894, 2.714, 14.494], [3.758, 6.827, 15.04], [10.354, 8.971, 16.067], [9.72, 8.18, 12.361], [5.438, 8.434, 18.42], [8.103, 8.021, 18.183], [6.496, 1.378, 12.838], [6.986, 9.825, 15.967], [7.758, 7.859, 10.618], [1.275, 5.03, 13.833], [9.628, 2.607, 16.663], [2.849, 2.372, 12.436], [5.172, 10.075, 14.425], [-0.075, 4.469, 15.063], [8.165, 6.545, 11.989], [9.124, 4.688, 17.866], [4.918, 3.885, 12.562]]}, "run_times": ["melt and quench of 2 cells with the learned potential PET-MAD, 64 runs (166 atoms): 3,029 to 5,940 s each on 4 vCPUs (AMD EPYC, Intel Xeon).", "r²SCAN relaxation, 128 runs (166 atoms): 300 to 3,095 s each on 16 vCPUs (AMD EPYC, Intel Xeon).", "HSE06 single point, 4 runs (166 atoms): 790 to 1,558 s each on 16 vCPUs (AMD EPYC, Intel Xeon)."]}